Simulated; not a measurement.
{"formula": "C12H12N2O6", "space_group": "P-1", "property": "electric field gradients and quadrupole couplings", "method": {"name": "r²SCAN+rVV10", "program": "dft", "known_error": "In our tests on 74 crystals, 83 quadrupole couplings of various elements lay typically 10% from the measured ones, and within 25% four times in five, though small ones can be far off."}, "notes": ["The gradients are for atoms at rest. Vzz is the tensor's principal value of largest size. A coupling is the size of eQVzz/h, for the isotope's tabulated quadrupole moment Q (Stone, IAEA, INDC(NDS)-0833, 2021). A site's number counts its element's sites in the structure's order.", "Our tests had no ²H, and no ¹⁴N in a molecule. Where water or a CH₃, NH₃ or NH₄ group turns, a measured coupling is an average, and can be far smaller.", "The remaining notes are on the crystal's structure and ground state.", "In a crystal of molecules, the gap in r²SCAN+rVV10 was typically 35 to 45% narrower than by G₀W₀ in our tests."], "caution": "Some of these results are doubtful; see the notes after them.", "structure": {"cell": {"a": 3.586, "b": 9.036, "c": 9.81, "alpha": 109.11, "beta": 98.96, "gamma": 100.36}, "sites": [["C", "2i", 0.0176, 0.2161, 0.2135], ["C", "2i", 0.0303, 0.5106, 0.7101], ["C", "2i", 0.0879, 0.3687, 0.3259], ["C", "2i", 0.1637, 0.81, 0.9294], ["C", "2i", 0.2909, 0.6848, 0.9647], ["C", "2i", 0.4686, 0.071, 0.5633], ["H", "2i", 0.0104, 0.6113, 0.3674], ["H", "2i", 0.1088, 0.1197, 0.2421], ["H", "2i", 0.2335, 0.3896, 0.4378], ["H", "2i", 0.2199, 0.9258, 0.0185], ["H", "2i", 0.315, 0.4475, 0.8741], ["H", "2i", 0.4437, 0.8386, 0.2236], ["O", "2i", 0.3147, 0.1726, 0.5401], ["O", "2i", 0.4, 0.9339, 0.3066], ["O", "2i", 0.4726, 0.6986, 0.0922], ["N", "2i", 0.2133, 0.539, 0.8508]], "relaxed_in": "r²SCAN+rVV10", "starting_structure": "a measured one from the Crystallography Open Database"}, "values": {"sites": {"C1": {"Vzz_1e21_V_per_m2": 4.38, "asymmetry": 0.11}, "C2": {"Vzz_1e21_V_per_m2": -3.43, "asymmetry": 0.66}, "C3": {"Vzz_1e21_V_per_m2": 2.11, "asymmetry": 0.11}, "C4": {"Vzz_1e21_V_per_m2": 1.79, "asymmetry": 0.55}, "C5": {"Vzz_1e21_V_per_m2": -2.72, "asymmetry": 0.87}, "C6": {"Vzz_1e21_V_per_m2": 3.53, "asymmetry": 0.66}, "H1": {"Vzz_1e21_V_per_m2": 2.76, "asymmetry": 0.09, "isotope": "2H", "quadrupole_coupling_size_MHz": 0.191, "highest_NQR_line_MHz": 0.147}, "H2": {"Vzz_1e21_V_per_m2": 2.71, "asymmetry": 0.03, "isotope": "2H", "quadrupole_coupling_size_MHz": 0.187, "highest_NQR_line_MHz": 0.142}, "H3": {"Vzz_1e21_V_per_m2": 2.94, "asymmetry": 0.05, "isotope": "2H", "quadrupole_coupling_size_MHz": 0.204, "highest_NQR_line_MHz": 0.155}, "H4": {"Vzz_1e21_V_per_m2": 2.9, "asymmetry": 0.08, "isotope": "2H", "quadrupole_coupling_size_MHz": 0.2, "highest_NQR_line_MHz": 0.154}, "H5": {"Vzz_1e21_V_per_m2": 2.44, "asymmetry": 0.21, "isotope": "2H", "quadrupole_coupling_size_MHz": 0.169, "highest_NQR_line_MHz": 0.135}, "H6": {"Vzz_1e21_V_per_m2": 1.88, "asymmetry": 0.18, "isotope": "2H", "quadrupole_coupling_size_MHz": 0.13, "highest_NQR_line_MHz": 0.103}, "O1": {"Vzz_1e21_V_per_m2": -15.2, "asymmetry": 0.01, "isotope": "17O", "quadrupole_coupling_size_MHz": 9.41, "highest_NQR_line_MHz": 2.82}, "O2": {"Vzz_1e21_V_per_m2": 12.0, "asymmetry": 0.01, "isotope": "17O", "quadrupole_coupling_size_MHz": 7.41, "highest_NQR_line_MHz": 2.22}, "O3": {"Vzz_1e21_V_per_m2": 12.3, "asymmetry": 0.69, "isotope": "17O", "quadrupole_coupling_size_MHz": 7.61, "highest_NQR_line_MHz": 2.12}, "N": {"Vzz_1e21_V_per_m2": -3.22, "asymmetry": 0.91, "Vzz_axis": "at 89° to the line to its nearest atom, an H", "isotope": "14N", "quadrupole_coupling_size_MHz": 1.59, "highest_NQR_line_MHz": 1.55}}}, "ground_state": {"method": "r²SCAN+rVV10", "program": "dft", "energy_above_hull_meV_per_atom": 186, "magnetic_order": "none"}, "notes_on_the_results": {"notes": ["By Löwdin's projections, N's p orbital along the axis of Vzz holds 1.46 electrons, and the two across it 1.26 each on average. These counts move charge from anions to cations, so they compare only between sites with like neighbours, and to about 0.03 electron. In our tests an imbalance of under 0.2 electron followed the gradient poorly.", "Where the asymmetry is near 1, Vzz's sign and axis say little.", "The remaining notes are on the crystal's structure and ground state.", "Its volume ends 8% smaller than in the measured structure from which it began. The calculation leaves out thermal and zero-point expansion."]}, "run_times": {"this_property": ["r²SCAN+rVV10 single point with electric field gradients (32 atoms, 144 k-points): 17 s on 16 vCPUs (AMD EPYC).", "r²SCAN+rVV10 single point (32 atoms, 144 k-points): 20 s on 16 vCPUs (AMD EPYC).", "Together these used 9.9 vCPU-minutes."]}}